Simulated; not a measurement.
{"series": "Crystals of Ru with 1 ligand bound by 10 C", "what_changes": "the ligands, or the crystal's form", "about": "These values are gathered from the members' own records, and the series may have further members that aren't given here. A pair of members is compared in the methods that have both. The methods disagree on it if two put it in opposite orders, each by more than any stated margin, and it's otherwise too close to tell if one is within that margin. Signs are counted likewise. A percentage is null where the mean size is within the margin. Agreement between methods doesn't show that they're right.", "quantities": [{"quantity": "the static energy of sublimation, in kJ/mol", "methods_and_checks": ["Plane-wave PAW DFT in VASP 6.6.1, at 520 eV, without spin–orbit coupling. rev-vdW-DF2 relaxed the crystal, with its cell and in its starting symmetry unless a mode at Γ proved clearly unstable, and the free molecule. r²SCAN-D4, r²SCAN+rVV10 and, in all but the dearest crystals, PBE0-D4 are single points on those structures. The compound is taken to stay this crystal and to evaporate whole: melting, other crystal forms, the loss of a ligand and decomposition weren't calculated, so a value doesn't show that it can be sublimed. In a check against measurements, rev-vdW-DF2 met our marks for enthalpies and temperatures, but missed our mark for changes between like compounds. They're mostly halides, carbonyls, cyclopentadienyls and β-diketonates, with no amide or alkoxide. Some vibrations, single points and gases' shapes were redone after its first scores. On 69 measured crystals the enthalpy's mean error was 13% in rev-vdW-DF2, 13% in r²SCAN-D4, 19% in r²SCAN+rVV10 and 11% in PBE0-D4, with biases of +8%, +3%, +17% and +3%. Part of that is the measurements', as two of one compound differ by 13% on average, in the 39 that have several. In rev-vdW-DF2 the change between 92 like pairs was off by 14 kJ/mol (81% of its mean size), with the right sign in 40 of the 53 changes of 10 kJ/mol or more. On 29, the kelvins at which a measured pressure is reached were off by 8%, 12%, 8% and 12%, in that order of methods, and the pressures by a mean 1.0, 1.6, 1.0 and 1.7 powers of ten. For the 16 metal-organics, hypothetical packings included, log10 of the calculated pressure over the measured one averaged +1.2, +1.9, +0.1 and +2.4, and 9 M(acac)3's entropies of sublimation were 12 to 20% too high, which r²SCAN+rVV10's high enthalpies offset. Hypothetical packings were off by 24% in 25 enthalpies and 15% in 6 temperatures, in rev-vdW-DF2. The worst temperature, ZrBr4's, was off by -44%."], "members": [{"member": "Ru(C12H12) (C12H12 is c1c[cH-]c(CCc2ccc[cH-]2)c1) in Pbca, hypothetical, packed as its analogue in COD 1515140", "rev-vdW-DF2": 92.6, "r²SCAN-D4": 84.8, "r²SCAN+rVV10": 98.2, "PBE0-D4": 83.1}, {"member": "Ru(C14H16) (C14H16 is CC(CCc1ccc[cH-]1)c1ccc[cH-]1) in P2_1/c, hypothetical, packed as its analogue in COD 4071724", "rev-vdW-DF2": 104.5, "r²SCAN-D4": 95.8, "r²SCAN+rVV10": 111.2, "PBE0-D4": 93.2}, {"member": "Ru(C16H20) (C16H20 is CC(C)(c1ccc[cH-]1)C(C)(C)c1ccc[cH-]1) in P2_1/c, COD 4111376", "rev-vdW-DF2": 110.8, "r²SCAN-D4": 98.4, "r²SCAN+rVV10": 116.2, "PBE0-D4": 94.1}, {"member": "Ru(C18H24) (C18H24 is CC(C)C(c1ccc[cH-]1)C([c-]1cccc1)C(C)C) in P2_1, COD 4101879", "rev-vdW-DF2": 124.9, "r²SCAN-D4": 111.0, "r²SCAN+rVV10": 131.1, "PBE0-D4": 105.2}, {"member": "Ru(C14H20Si2) (C14H20Si2 is C[Si](C)(c1ccc[cH-]1)[Si](C)(C)[c-]1cccc1) in P2_1/c, hypothetical, packed as its analogue in COD 4335650", "rev-vdW-DF2": 115.5, "r²SCAN-D4": 104.3, "r²SCAN+rVV10": 119.0, "PBE0-D4": 104.1}, {"member": "Ru(C20H28) (C20H28 is CC(C)(C)C([c-]1cccc1)C([c-]1cccc1)C(C)(C)C) in P2_12_12, COD 4101881", "rev-vdW-DF2": 121.8, "r²SCAN-D4": 107.0, "r²SCAN+rVV10": 128.1, "PBE0-D4": 100.8}, {"member": "Ru(C20H28) (C20H28 is CC(C)(C)C([c-]1cccc1)C([c-]1cccc1)C(C)(C)C) in Pbca, COD 4101880", "rev-vdW-DF2": 128.1, "r²SCAN-D4": 113.0, "r²SCAN+rVV10": 134.5, "PBE0-D4": 106.8}], "agreement": {"margin": 2.0, "all methods": {"on_each_member's_sign": {"agree": 7, "disagree": 0}, "on_each_pair's_order": {"agree": 17, "disagree": 1, "too_close_to_tell": 3}}, "r²SCAN-D4 against rev-vdW-DF2": {"on_each_member's_sign": {"agree": 7, "disagree": 0}, "on_each_pair's_order": {"agree": 20, "disagree": 0, "too_close_to_tell": 1}, "mean_difference": -12.0, "mean_absolute_difference_as_percent_of_the_mean_size": 10.5, "mean_absolute_difference_in_changes_between_members_as_percent_of_their_mean_size": 23.2}, "r²SCAN+rVV10 against rev-vdW-DF2": {"on_each_member's_sign": {"agree": 7, "disagree": 0}, "on_each_pair's_order": {"agree": 21, "disagree": 0}, "mean_difference": 5.73, "mean_absolute_difference_as_percent_of_the_mean_size": 5.0, "mean_absolute_difference_in_changes_between_members_as_percent_of_their_mean_size": 7.8}, "PBE0-D4 against rev-vdW-DF2": {"on_each_member's_sign": {"agree": 7, "disagree": 0}, "on_each_pair's_order": {"agree": 17, "disagree": 1, "too_close_to_tell": 3}, "mean_difference": -15.8, "mean_absolute_difference_as_percent_of_the_mean_size": 13.9, "mean_absolute_difference_in_changes_between_members_as_percent_of_their_mean_size": 39.9}}}]}